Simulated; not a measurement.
{"formula": "BaSr5Te6", "space_group": "C2/m", "property": "dielectric response", "method": {"name": "r²SCAN perturbation theory for the field, and r²SCAN+rVV10 finite displacements for the vibrations, at 0 K", "program": "dft", "known_error": "In our tests against measurements, in r²SCAN, electronic permittivities of main-group and closed-shell compounds were typically 4% too high (65 crystals), and static ones under 20 were 4% off (85, mostly measured at room temperature)."}, "notes": ["The indices and the reflectance, at normal incidence, hold well below the gap and above the vibrations, and the polarisability is by Clausius and Mossotti's relation. A single permittivity is a mean over directions, and the single index and the reflectance follow from the mean electronic permittivity. The principal indices are listed lowest first, and the birefringence is their spread.", "Tensors have x along a and y in the plane of a and b, and a Born tensor is that of the atom at its site's listed position, with a row for each direction of the field. An element's sites are numbered in the structure's order.", "The listed frequencies are harmonic, at Γ and transverse, with each degenerate set given once. Stability away from Γ wasn't calculated.", "The values leave out spin–orbit coupling.", "The remaining notes are on the crystal's structure and ground state.", "The gap in r²SCAN+rVV10 is typically 20 to 30% too narrow, by our tests.", "With spin–orbit coupling a gap in r²SCAN+rVV10 is usually too narrow, so it needn't be nearer the real one than the gap without."], "values": {"static_permittivity": 10.4, "electronic_permittivity": 5.38, "ionic_permittivity": 5.06, "refractive_index": 2.32, "principal_refractive_indices": [2.319, 2.32, 2.32], "birefringence": 0.001, "reflectance_below_the_gap": 0.158, "electronic_polarisability_Å3_per_formula_unit": 64.7, "static_permittivity_tensor": [[10.5, 0, 0], [0, 10.4, 0], [0, 0, 10.5]], "electronic_permittivity_tensor": [[5.38, 0, 0], [0, 5.38, 0], [0, 0, 5.38]], "born_charges_e": [{"site": "Ba", "mean": 2.52, "tensor": [[2.53, 0, 0.01], [0, 2.54, 0], [0, 0, 2.5]]}, {"site": "Sr1", "mean": 2.36, "tensor": [[2.34, 0, -0.03], [0, 2.4, 0], [-0.03, 0, 2.35]]}, {"site": "Sr2", "mean": 2.36, "tensor": [[2.35, 0, 0], [0, 2.35, 0], [0, 0, 2.4]]}, {"site": "Sr3", "mean": 2.36, "tensor": [[2.38, 0, 0.02], [0, 2.36, 0], [0.01, 0, 2.35]]}, {"site": "Te1", "mean": -2.39, "tensor": [[-2.41, 0, 0.02], [0, -2.37, 0], [0.01, 0, -2.39]]}, {"site": "Te2", "mean": -2.39, "tensor": [[-2.38, -0.02, -0.01], [-0.01, -2.4, -0.01], [-0.01, -0.01, -2.39]]}], "infrared_active_frequencies_cm-1": [63, 66, 67, 73, 90, 92, 92, 93, 101, 104, 115, 115, 117, 120, 124, 125, 132, 145], "permittivity_that_each_adds": [0.02, 0.02, 0.04, 0.01, 0.01, 0.01, 0.05, 0.01, 0.03, 0.22, 1.08, 1.33, 1.39, 0.01, 0.5, 0.11, 0.2, 0.03], "other_optical_frequencies_cm-1": [66, 71, 71, 75, 85, 87, 95, 100, 104, 108, 110, 120, 120, 128, 129], "highest_polar_longitudinal_frequency_cm-1": 164}, "structure": {"cell": {"a": 8.24, "b": 14.271, "c": 8.238, "beta": 109.49}, "sites": [["Ba", "2a", 0, 0, 0], ["Sr", "2d", 0, 0.5, 0.5], ["Sr", "4g", 0, 0.3328, 0], ["Sr", "4h", 0, 0.1651, 0.5], ["Te", "4i", 0.2562, 0, 0.746], ["Te", "8j", 0.2446, 0.3296, 0.7455]], "relaxed_in": "r²SCAN+rVV10", "starting_structure": "a calculated one from the Alexandria database"}, "ground_state": {"method": "r²SCAN+rVV10", "program": "dft", "energy_above_hull_meV_per_atom": 7, "magnetic_order": "none"}, "notes_on_the_results": {"notes": ["Of the 5.06 that the ions add to the mean permittivity, 1.39 comes from the vibration at 117 cm⁻¹ (kinetic energy 58% Sr and 37% Te), 1.33 from that at 115 cm⁻¹ (62% Sr and 38% Te) and 1.08 from that at 115 cm⁻¹ (56% Sr and 41% Te). The lowest vibration that adds 0.1 or more is at 104 cm⁻¹ (38% Sr, 33% Ba and 28% Te), and adds 0.22. The polar vibrations' mean frequency, weighted by what each adds and taken over inverse squares, is 116 cm⁻¹.", "The lowest optical vibration's kinetic energy is 54% Te, 27% Ba and 19% Sr, and the highest one's 92% Sr.", "The structure's symmetry forbids piezoelectricity."]}, "run_times": {"this_property": ["r²SCAN+rVV10 finite-difference Γ-point phonons with their ground state (12 atoms, 36 k-points): 1.9 min on 16 vCPUs (AMD EPYC).", "r²SCAN DFPT permittivity and Born charges with their ground state (12 atoms, 36 k-points, further k-points of its own for the field's response): 65 s on 16 vCPUs (AMD EPYC).", "Together these used 48 vCPU-minutes."]}}